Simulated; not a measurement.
{"formula": "Sr3Ca2Bi4", "space_group": "P2_1/c", "property": "Bader charges", "method": {"name": "r²SCAN+rVV10, with Bader's analysis of the density", "program": "our DFT code", "known_error": "In our tests on over 100 crystals, our DFT code's and VASP's mean charges of an element differed by 0.01 e in the median, and by about 0.3 e at most, in perchlorates, where our DFT code's match a calculation with all the electrons."}, "notes": ["Sites are numbered by element in the order of the structure's list, and are given only where an element's atoms differ by 0.05 e or more.", "A Bader charge is not an oxidation state: in a salt it's usually smaller, and in an alloy it also counts how the atoms share the space.", "Our own script averages the atoms' charges, and gives any maximum of the density on a bond between two like atoms of a non-metal or metalloid to those atoms.", "The values leave out spin–orbit coupling.", "The remaining notes are on the crystal's structure and ground state.", "The ground state's two gaps alone don't show whether spin–orbit coupling has inverted the bands.", "Without spin–orbit coupling, the gap in r²SCAN+rVV10 of a compound of Pb, Bi or Po can be far wider than the real one, as it is in PbTe and Bi₂Te₃."], "structure": {"cell": {"a": 9.176, "b": 8.692, "c": 8.51, "beta": 112.67}, "sites": [["Sr", "2a", 0, 0, 0], ["Sr", "4e", 0.3253, 0.1899, 0.4507], ["Ca", "4e", 0.2774, 0.6481, 0.2765], ["Bi", "4e", 0.0093, 0.1283, 0.6248], ["Bi", "4e", 0.407, 0.5456, 0.6783]], "relaxed_in": "r²SCAN+rVV10", "starting_structure": "a guess, made by putting other elements into another crystal's structure, and relaxing or resizing it with learned potentials"}, "values": {"mean_charges_e": {"Sr": 1.37, "Ca": 1.37, "Bi": -1.71}, "charges_of_unlike_sites_e": {"Bi1": -1.42, "Bi2": -2.0}, "mean_basin_volumes_Å3": {"Sr": 22.0, "Ca": 16.2, "Bi": 53.7}}, "ground_state": {"method": "r²SCAN+rVV10", "program": "our DFT code", "energy_above_hull_meV_per_atom": 5, "magnetic_order": "none"}, "run_times": {"this_property": ["Our DFT code, r²SCAN+rVV10 single point with Bader charges (18 atoms, 72 k-points): 21 s on 16 vCPUs (AMD EPYC)."]}}